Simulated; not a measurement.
{"material": "W(110) on LaOBr(001) (matlockite structure)", "family": "metal films on oxides and halides", "design": {"metal": "W(110)", "substrate": "LaOBr(001)"}, "interface": "W(110) on LaOBr(001) (matlockite structure)", "metal_structure": "bcc", "model": "A clean film on a clean face, at 0 K. It is strained to a common cell with at least six of its atoms to a layer, and never to a smaller one or a multiple of that, even where the two lattices match, so it usually meets the face at many different sites. The work of adhesion is the work to part them, or twice the metal's surface energy if that is less. The contact angle follows from it by the Young–Dupré equation.", "method": "r²SCAN+rVV10 with PAW at 450 eV, in the DFT code. The learned potential PET-MAD searched for the face's reconstruction and the film's placing, and DFT relaxed the lowest that it found, with the ceramic's lower half held and the film's outer layers rigid. There is no dipole correction. Each material's crystal and surface energy, and an insulator's band edges, were calculated once beforehand, and aren't among this design's timed runs.", "check_against_measurements": {"summary": "The work of adhesion was compared with published wetting, mostly read at second hand (Harding 1970, Ogino 1973, Li 1992, Gladkikh 2015, and others). Nearly all is of liquid drops, whose works were divided by 0.78, the median ratio of the liquids' measured tensions to the calculated surface energies. On 46 pairs, changes were 0.73 J/m² off, against 0.84 for predicting none, but changes of substrate alone were no better than predicting none, and Fe, Co and Ni on silica came out about 1 J/m² too low. So the least change is supported only for a change of metal. A single contact angle, fitted to all pairs, does better, at 0.60. Pairs that reacted in the laboratory were left out, though some are allowed here, such as Ti on MgO. The angle was not scored, and the height and the barrier are unchecked. Three pairs that were found later, on Y₂O₃ and BaTiO₃, were missed by 0.4 to 0.6 J/m², and leave those figures nearly as they are. Only 16 of the listed crystals were compared, so the rest are unchecked, as are films of Sb, Bi and compounds.", "properties": {"work of adhesion": {"bar": "missed, with an error in a change of 0.73 J/m² where at most 0.45 was allowed, and 73% of signs right where 80% were needed", "least_change_taken_as_resolved": "0.8 J/m²"}}, "failed": {"a work of adhesion's change between two substrates": "an error in a change of 0.68 J/m², against a bar of 0.45 and 0.60 for predicting no change"}}, "work_of_adhesion_J_per_m2": 0.49, "work_to_part_J_per_m2": 0.49, "work_to_part_before_sides_relax_J_per_m2": 0.56, "work_to_part_by_PET_MAD_J_per_m2": 0.15, "given_back_as_sides_relax_J_per_m2": {"film": 0.03, "ceramic": 0.04}, "contact_angle_degrees": 151, "metal_surface_energy_J_per_m2": 3.91, "ceramic_surface_energy_mean_of_both_faces_J_per_m2": 0.23, "first_layer_above_highest_ceramic_atom_angstrom": 2.6, "first_layer_to_nearest_ceramic_atom": {"W–Br": {"least_angstrom": 2.76, "mean_angstrom": 3.11, "film_atoms": 12, "film_atoms_near_the_least": 8, "near_means_within_angstrom": 0.35}, "W–La": {"least_angstrom": 4.26, "mean_angstrom": 4.5, "film_atoms": 12, "film_atoms_near_the_least": 8, "near_means_within_angstrom": 0.35}, "W–O": {"least_angstrom": 5.34, "mean_angstrom": 5.47, "film_atoms": 12, "film_atoms_near_the_least": 12, "near_means_within_angstrom": 0.35}}, "in_the_top_angstrom_of_a_cell_of_the_bare_face": "1 Br", "area_angstrom2": 85.8, "film_principal_strains": [0.0362, -0.0231], "angle_as_laid_between_film_shortest_in_plane_bond_and_face_shortest_repeat_degrees": 7.1, "k_mesh": [3, 3, 1], "electron_barrier_with_HSE06_edges_eV": 1.32, "ceramic_HSE06_gap_on_its_mesh_eV": 5.18, "barrier_range_over_the_middle_atoms_eV": 0.15, "barrier_definition": "The bulk's HSE06 conduction edge, lined up on the electrostatic potential at the slab's middle atoms, less the slab's r²SCAN+rVV10 Fermi level. The range is the span of those atoms' line-ups. That span is between single sites of a thin, relaxed slab, and isn't the mean's error. In 173 test designs the innermost atoms alone moved the mean by at most about 0.25 eV.", "bulk_HSE06_and_r2SCAN_edges_seconds_on_16_CPUs": 27, "crystals": ["LaOBr is indexed in P4/nmm, with a = 4.143 Å, c = 7.410 Å, as DFT relaxed it. It started from the Crystallography Open Database's entry 1530049, which PET-MAD relaxed first."], "structure_relaxed_by_PET_MAD": {"cell_angstrom": [[4.143, 8.287, 0.0], [-8.287, 4.143, 0.0], [0.0, 0.0, 33.3]], "elements": ["Br", "Br", "Br", "Br", "Br", "La", "La", "La", "La", "La", "O", "O", "O", "O", "O", "O", "O", "O", "O", "O", "La", "La", "La", "La", "La", "Br", "Br", "Br", "Br", "Br", "Br", "Br", "Br", "Br", "Br", "La", "La", "La", "La", "La", "O", "O", "O", "O", "O", "O", "O", "O", "O", "O", "La", "La", "La", "La", "La", "Br", "Br", "Br", "Br", "Br", "W", "W", "W", "W", "W", "W", "W", "W", "W", "W", "W", "W", "W", "W", "W", "W", "W", "W", "W", "W", "W", "W", "W", "W", "W", "W", "W", "W", "W", "W", "W", "W", "W", "W", "W", "W", "W", "W", "W", "W", "W", "W", "W", "W", "W", "W", "W", "W"], "positions_angstrom": [[-2.073, 4.141, 5.5], [-2.073, 8.285, 5.5], [-6.217, 4.141, 5.5], [2.07, 4.141, 5.5], [2.07, 8.285, 5.5], [-4.145, 6.213, 7.087], [-4.145, 10.357, 7.087], [-0.002, 2.07, 7.087], [-0.002, 6.213, 7.087], [-0.002, 10.357, 7.087], [-4.146, 4.142, 8.278], [-4.146, 8.285, 8.278], [4.141, 8.285, 8.278], [-0.002, 4.142, 8.278], [-0.002, 8.285, 8.278], [-2.074, 6.214, 8.278], [-2.074, 10.357, 8.278], [-6.217, 6.214, 8.278], [2.07, 6.214, 8.278], [-2.074, 2.07, 8.278], [-2.074, 4.142, 9.472], [-2.074, 8.285, 9.472], [-6.217, 4.142, 9.472], [2.07, 4.142, 9.472], [2.07, 8.285, 9.472], [-4.143, 6.215, 10.97], [-4.143, 10.359, 10.97], [0.0, 2.072, 10.97], [0.0, 6.215, 10.97], [-4.143, 2.072, 10.97], [-2.069, 4.14, 13.077], [-2.066, 8.294, 13.088], [-6.223, 4.136, 13.08], [2.08, 4.147, 13.082], [2.069, 8.276, 13.089], [-4.14, 6.216, 14.516], [-4.142, 10.358, 14.546], [0.002, 2.065, 14.52], [0.011, 6.216, 14.531], [-0.006, 10.353, 14.529], [-4.15, 4.141, 15.739], [-4.135, 8.29, 15.782], [4.146, 8.28, 15.783], [0.018, 4.143, 15.746], [0.007, 8.285, 15.828], [-2.055, 6.227, 15.747], [-2.063, 10.354, 15.799], [-6.209, 6.212, 15.768], [2.072, 6.216, 15.806], [-2.078, 2.052, 15.75], [-2.07, 4.14, 16.898], [-2.072, 8.277, 16.949], [-6.21, 4.154, 16.942], [2.077, 4.129, 16.942], [2.08, 8.295, 16.956], [-4.061, 6.178, 18.426], [-4.137, 10.352, 18.536], [-0.058, 2.097, 18.424], [-0.102, 6.057, 18.612], [0.069, 10.514, 18.592], [-4.005, 8.93, 21.135], [-1.903, 13.062, 21.236], [-4.27, 11.712, 21.127], [-6.752, 10.344, 21.183], [-2.236, 15.87, 21.232], [-4.639, 14.447, 21.11], [-7.061, 13.065, 21.202], [-9.491, 11.721, 21.193], [-5.048, 17.204, 21.148], [-7.383, 15.867, 21.14], [-1.52, 10.292, 21.18], [0.497, 14.473, 21.114], [-2.594, 8.241, 23.321], [-0.507, 12.405, 23.332], [-2.939, 11.003, 23.323], [-5.344, 9.644, 23.323], [-0.856, 15.166, 23.339], [-3.287, 13.766, 23.34], [-5.69, 12.405, 23.324], [-8.111, 11.005, 23.336], [-3.635, 16.526, 23.332], [-6.043, 15.162, 23.324], [-8.462, 13.784, 23.335], [-6.386, 17.913, 23.322], [-3.971, 8.94, 25.564], [-1.899, 13.084, 25.564], [-4.316, 11.702, 25.564], [-6.733, 10.321, 25.564], [-2.244, 15.846, 25.564], [-4.661, 14.465, 25.564], [-7.078, 13.084, 25.564], [-9.495, 11.702, 25.564], [-5.007, 17.227, 25.564], [-7.424, 15.846, 25.564], [-1.554, 10.321, 25.564], [0.518, 14.465, 25.564], [-2.59, 8.249, 27.8], [-0.518, 12.393, 27.8], [-2.935, 11.012, 27.8], [-5.352, 9.631, 27.8], [-0.863, 15.155, 27.8], [-3.28, 13.774, 27.8], [-5.697, 12.393, 27.8], [-8.114, 11.012, 27.8], [-3.626, 16.536, 27.8], [-6.042, 15.155, 27.8], [-8.46, 13.774, 27.8], [-6.388, 17.917, 27.8]]}, "structure_relaxed_by_DFT": {"cell_angstrom": [[4.143, 8.287, 0.0], [-8.287, 4.143, 0.0], [0.0, 0.0, 33.3]], "elements": ["Br", "Br", "Br", "Br", "Br", "La", "La", "La", "La", "La", "O", "O", "O", "O", "O", "O", "O", "O", "O", "O", "La", "La", "La", "La", "La", "Br", "Br", "Br", "Br", "Br", "Br", "Br", "Br", "Br", "Br", "La", "La", "La", "La", "La", "O", "O", "O", "O", "O", "O", "O", "O", "O", "O", "La", "La", "La", "La", "La", "Br", "Br", "Br", "Br", "Br", "W", "W", "W", "W", "W", "W", "W", "W", "W", "W", "W", "W", "W", "W", "W", "W", "W", "W", "W", "W", "W", "W", "W", "W", "W", "W", "W", "W", "W", "W", "W", "W", "W", "W", "W", "W", "W", "W", "W", "W", "W", "W", "W", "W", "W", "W", "W", "W"], "positions_angstrom": [[-2.073, 4.141, 5.5], [-2.073, 8.285, 5.5], [-6.217, 4.141, 5.5], [2.07, 4.141, 5.5], [2.07, 8.285, 5.5], [-4.145, 6.213, 7.087], [-4.145, 10.357, 7.087], [-0.002, 2.07, 7.087], [-0.002, 6.213, 7.087], [-0.002, 10.357, 7.087], [-4.146, 4.142, 8.278], [-4.146, 8.285, 8.278], [4.141, 8.285, 8.278], [-0.002, 4.142, 8.278], [-0.002, 8.285, 8.278], [-2.074, 6.214, 8.278], [-2.074, 10.357, 8.278], [-6.217, 6.214, 8.278], [2.07, 6.214, 8.278], [-2.074, 2.07, 8.278], [-2.074, 4.142, 9.472], [-2.074, 8.285, 9.472], [-6.217, 4.142, 9.472], [2.07, 4.142, 9.472], [2.07, 8.285, 9.472], [-4.143, 6.215, 10.97], [-4.143, 10.359, 10.97], [0.0, 2.072, 10.97], [0.0, 6.215, 10.97], [-4.143, 2.072, 10.97], [-2.07, 4.143, 13.06], [-2.066, 8.29, 13.066], [-6.22, 4.135, 13.062], [2.081, 4.148, 13.063], [2.069, 8.278, 13.065], [-4.138, 6.217, 14.552], [-4.139, 10.354, 14.562], [0.003, 2.066, 14.545], [0.004, 6.223, 14.561], [0.001, 10.346, 14.558], [-4.147, 4.134, 15.726], [-4.135, 8.297, 15.773], [4.146, 8.272, 15.769], [0.009, 4.148, 15.731], [0.004, 8.285, 15.823], [-2.061, 6.23, 15.758], [-2.061, 10.346, 15.784], [-6.212, 6.212, 15.747], [2.071, 6.223, 15.778], [-2.071, 2.051, 15.742], [-2.068, 4.138, 16.931], [-2.07, 8.28, 16.989], [-6.207, 4.136, 16.944], [2.071, 4.145, 16.943], [2.09, 8.294, 16.977], [-4.129, 6.169, 18.332], [-4.148, 10.35, 18.477], [0.005, 2.112, 18.336], [-0.057, 6.086, 18.497], [0.088, 10.461, 18.499], [-4.003, 8.938, 21.069], [-1.903, 13.069, 21.156], [-4.288, 11.713, 21.065], [-6.763, 10.329, 21.134], [-2.24, 15.866, 21.156], [-4.637, 14.464, 21.049], [-7.077, 13.073, 21.134], [-9.5, 11.718, 21.137], [-5.03, 17.226, 21.075], [-7.393, 15.858, 21.08], [-1.528, 10.317, 21.136], [0.491, 14.469, 21.05], [-2.596, 8.242, 23.248], [-0.515, 12.402, 23.267], [-2.939, 11.01, 23.25], [-5.354, 9.635, 23.25], [-0.86, 15.165, 23.261], [-3.289, 13.765, 23.261], [-5.697, 12.404, 23.248], [-8.115, 11.013, 23.272], [-3.635, 16.529, 23.262], [-6.039, 15.172, 23.241], [-8.464, 13.776, 23.272], [-6.392, 17.907, 23.243], [-3.974, 8.94, 25.488], [-1.902, 13.084, 25.488], [-4.32, 11.702, 25.488], [-6.736, 10.321, 25.488], [-2.248, 15.846, 25.488], [-4.665, 14.465, 25.488], [-7.082, 13.084, 25.488], [-9.499, 11.702, 25.488], [-5.01, 17.227, 25.488], [-7.427, 15.846, 25.488], [-1.557, 10.321, 25.488], [0.514, 14.465, 25.488], [-2.593, 8.249, 27.724], [-0.521, 12.393, 27.724], [-2.938, 11.012, 27.724], [-5.355, 9.631, 27.724], [-0.867, 15.155, 27.724], [-3.284, 13.774, 27.724], [-5.701, 12.393, 27.724], [-8.118, 11.012, 27.724], [-3.629, 16.536, 27.724], [-6.046, 15.155, 27.724], [-8.463, 13.774, 27.724], [-6.391, 17.917, 27.724]]}, "run_times": ["search of a film's placings with PET-MAD (108 atoms): 46 s on 16 vCPUs (AMD EPYC).", "r²SCAN+rVV10 relaxation of a slab, 5 runs (48 to 108 atoms): 28 to 480 s each on 16 vCPUs (AMD EPYC).", "r²SCAN+rVV10 levels of a slab (108 atoms): 92 s on 16 vCPUs (AMD EPYC)."]}